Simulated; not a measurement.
{"formula": "PrCu3Ru4O12", "space_group": "Im-3", "property": "magnetic ordering temperature, exchange couplings and magnons", "method": {"name": "r²SCAN linear response, with a classical Monte Carlo", "program": "Our DFT code and UppASD 6.0.2"}, "notes": ["These values belong to the calculated collinear order, which may well not be the real one, and another order would have others.", "The spins are turned slightly, with all the electrons free to relax, and the energy is mapped on E = −Σ J e·e over pairs of unit vectors, so a positive J favours parallel spins.", "The response leaves out the U with which the crystal was relaxed.", "The model leaves out anisotropy, which can hold a collinear order against a small gain.", "The Curie–Weiss temperature is much rougher than an ordering temperature, and can have the wrong sign where couplings compete.", "A coupling's neighbours are the number of such pairs that an atom of its first site has, on average.", "The remaining notes are on the crystal's structure and ground state.", "Pr is calculated as trivalent, with its 4f electrons held in the core, so their moment and levels are left out. Its PAW file is pslibrary's, regenerated with an added f projector that was set by agreement with VASP.", "r²SCAN+U can choose the wrong magnetic order, or give one to a crystal that really has none."], "caution": "Some of these results are doubtful; see the notes after them.", "structure": {"cell": {"a": 7.49}, "sites": [["Pr", "2a", 0, 0, 0], ["Cu", "6b", 0, 0.5, 0.5], ["Ru", "8c", 0.25, 0.25, 0.25], ["O", "24g", 0, 0.175, 0.3043]], "relaxed_in": "r²SCAN+U (U = 3 eV on Cu)", "starting_structure": "a calculated one from the Materials Project"}, "values": {"curie_temperature_without_4f_moments_K": null, "mean_field_temperature_without_4f_moments_K": null, "curie_weiss_temperature_without_4f_moments_K": 255, "model_keeps_the_order": false, "magnon_bandwidth_meV": null, "mean_spins_with_what_they_induce_μB": {"Cu": 0.74, "Ru": 1.76}, "chief_couplings": [{"pair": "Cu–Ru", "distance_Å": 3.24, "neighbours": 2.67, "spins": "opposed", "J_meV": -11.1}, {"pair": "Cu–Ru", "distance_Å": 3.24, "neighbours": 5.33, "spins": "parallel", "J_meV": 10.0}, {"pair": "Cu–Ru", "distance_Å": 6.21, "neighbours": 24, "spins": "33% opposed", "J_meV": {"from": -0.2, "to": 0.8}}, {"pair": "Cu–Cu", "distance_Å": 3.75, "neighbours": 1.33, "spins": "opposed", "J_meV": 0.8}, {"pair": "Cu–Cu", "distance_Å": 3.75, "neighbours": 1.33, "spins": "parallel", "J_meV": -0.3}, {"pair": "Cu–Cu", "distance_Å": 3.75, "neighbours": 1.33, "spins": "opposed", "J_meV": 0.2}, {"pair": "Cu–Cu", "distance_Å": 7.49, "neighbours": 6, "spins": "parallel", "J_meV": {"from": -2.9, "to": 1.0}}, {"pair": "Ru–Ru", "distance_Å": 3.75, "neighbours": 6, "spins": "parallel", "J_meV": {"from": 16.1, "to": 22.3}}, {"pair": "Ru–Ru", "distance_Å": 5.3, "neighbours": 12, "spins": "parallel", "J_meV": {"from": -6.0, "to": -1.9}}, {"pair": "Ru–Ru", "distance_Å": 6.49, "neighbours": 2, "spins": "parallel", "J_meV": -3.3}, {"pair": "Ru–Ru", "distance_Å": 6.49, "neighbours": 6, "spins": "parallel", "J_meV": -1.3}, {"pair": "Ru–Ru", "distance_Å": 7.49, "neighbours": 4, "spins": "parallel", "J_meV": -2.0}, {"pair": "Ru–Ru", "distance_Å": 7.49, "neighbours": 2, "spins": "parallel", "J_meV": -0.3}]}, "ground_state": {"method": "r²SCAN+U", "program": "our DFT code", "energy_above_hull_meV_per_atom": 18, "magnetic_order_without_4f_moments": "ferrimagnetic", "kind_of_order_is_decided_in_this_method": false}, "notes_on_the_results": {"notes": ["An oxide or a halide without a gap is often a false metal, whose couplings can be far from the real crystal's.", "In this calculation it is a metal. The moment on O (0.23 μB) counts as induced, and not as a spin. Induced moments are by Hirshfeld's partitioning. The 4f spins of Pr are left out, since those electrons are held in the core. So these results are for the other spins alone. In the real crystal the 4f spins couple to those, which can change the order, its temperature and its magnons, most where the other spins' own couplings are weak.", "All of one atom's couplings add up to: Cu +78.9, Ru +118 meV. In such a sum each counts as positive where it favours this order. The model fades them out between 12 and 24 Å, and each sum is of the faded ones, though the chief couplings are given whole. Pairs that the crystal's symmetry relates have different couplings in this order, which no Heisenberg model on a rigid lattice would give. The couplings are therefore averaged for all but the magnons, and then add up to: Cu +9.96, Ru +64.2 meV. In the model, parallel spins lie 8.1 meV per spin below this order, with the structure held.", "Cooled in UppASD, the model ends in another collinear order, 8.1 meV per spin below this order. That gain is 28.3% of the cooled state's energy. In that state the Cu–Ru pairs at 3.24 Å that are opposed in this order have a mean cosine of +1.00, and the Cu–Ru pairs at 6.21 Å that are opposed in this order have a mean cosine of +1.00.", "In a classical Monte Carlo (UppASD) the cooled state orders at 117 K, against 255 K in mean field. Since that state isn't the collinear order that was calculated, neither of its temperatures is given as a value. Pairs with the small moments of Cu carry 44% of the couplings. Such moments change their size as they turn, which the model leaves out, so the temperatures are rough. In a ferrimagnet the Curie–Weiss temperature describes only the susceptibility far above the transition, and says little about the transition itself.", "The response is on a k-mesh of 500 points, with a smearing of 0.1 eV.", "A metal's distant couplings converge slowly. In our test on 142 metals of up to 16 atoms, by the force theorem, a k-mesh 1.5 times as fine, with the couplings faded out by 36 Å, changed the mean-field temperature by a median 1%. It changed those stiffnesses and magnon speeds that we would give as values by a median 3%, and one in ten by over 14%, and it reversed the order's stability against small turns in 9 of the metals.", "The remaining notes are on the crystal's structure and ground state.", "The magnetic order is undecided, since the lowest states are too close to rank with confidence.", "The crystal comes out as a metal with its U, which suits insulators: a U favours moments, and an order of charges or orbitals that would open a gap can be missed.", "The ground state leaves out spin–orbit coupling, which is strong on Ru, and can change or remove the moments, and with them the order and any gap."]}, "run_times": {"this_property": ["Our DFT code, r²SCAN single point (20 atoms, 72 k-points, spin-polarised, light settings): 34 s on 4 vCPUs (AMD EPYC).", "Our DFT code, r²SCAN single point with exchange couplings (20 atoms, 500 k-points, spin-polarised): 13 min on 16 vCPUs (Intel Xeon).", "UppASD, classical Heisenberg Monte Carlo temperature scan with the model's ground state and spin waves (7 spins and 6,825 couplings per cell, supercells of some thousands of spins): 9.9 min on 4 vCPUs (Intel Xeon).", "Together these used 4.2 vCPU-hours."]}}